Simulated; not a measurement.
{"formula": "Al(SH)Se", "space_group": "Cm", "property": "electric field gradients and quadrupole couplings", "method": {"name": "r²SCAN+rVV10", "program": "dft", "known_error": "In our tests on 74 crystals, 83 quadrupole couplings of various elements lay typically 10% from the measured ones, and within 25% four times in five, though small ones can be far off."}, "notes": ["The gradients are for atoms at rest. Vzz is the tensor's principal value of largest size. A coupling is the size of eQVzz/h, for the isotope's tabulated quadrupole moment Q (Stone, IAEA, INDC(NDS)-0833, 2021).", "Our tests had no ²H.", "The remaining notes are on the crystal's structure and ground state.", "The gap in r²SCAN+rVV10 is typically 20 to 30% too narrow, by our tests."], "caution": "Some of these results are doubtful; see the notes after them.", "structure": {"cell": {"a": 6.553, "b": 3.809, "c": 6.486, "beta": 92.42}, "sites": [["Al", "2a", 0, 0, 0], ["H", "2a", 0.188, 0, 0.3685], ["Se", "2a", 0.6607, 0, 0.8341], ["S", "2a", 0.9827, 0, 0.3363]], "relaxed_in": "r²SCAN+rVV10", "starting_structure": "a calculated one from the Alexandria database"}, "values": {"sites": {"Al": {"Vzz_1e21_V_per_m2": -2.73, "asymmetry": 0.17, "Vzz_axis": "along c (towards a neighbouring S)", "isotope": "27Al", "quadrupole_coupling_size_MHz": 9.69, "highest_NQR_line_MHz": 2.89}, "H": {"Vzz_1e21_V_per_m2": 2.04, "asymmetry": 0.09, "isotope": "2H", "quadrupole_coupling_size_MHz": 0.141, "highest_NQR_line_MHz": 0.109}, "Se": {"Vzz_1e21_V_per_m2": -12.6, "asymmetry": 0.15}, "S": {"Vzz_1e21_V_per_m2": -14.9, "asymmetry": 0.95, "isotope": "33S", "quadrupole_coupling_size_MHz": 25.1, "highest_NQR_line_MHz": 14.3}}}, "ground_state": {"method": "r²SCAN+rVV10", "program": "dft", "energy_above_hull_meV_per_atom": 31, "magnetic_order": "none"}, "notes_on_the_results": {"notes": ["By Löwdin's projections, Al's p orbital along the axis of Vzz holds 0.56 electrons, and the two across it 0.53 each on average. These counts move charge from anions to cations, so they compare only between sites with like neighbours, and to about 0.03 electron. In our tests an imbalance of under 0.2 electron followed the gradient poorly.", "Where the asymmetry is near 1, Vzz's sign and axis say little."]}, "run_times": {"this_property": ["r²SCAN+rVV10 single point with electric field gradients (4 atoms, 480 k-points): 17 s on 4 vCPUs (Intel Xeon).", "r²SCAN+rVV10 single point (4 atoms, 480 k-points): 20 s on 4 vCPUs (Intel Xeon).", "Together these used 2.5 vCPU-minutes."]}}